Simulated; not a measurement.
{"formula": "Ba2AgZn3Bi4", "space_group": "P-4m2", "property": "plasma frequency and Fermi velocity", "method": {"name": "r²SCAN+rVV10", "program": "The DFT code and BoltzTraP2 26.3.1", "known_error": "In our tests on 28 metals, its plasma frequencies missed the measured ones by 13% in the median and were mostly too high, most of all in the magnets Fe and FeSn, at 1.7 and 2.6 times the measured."}, "notes": ["BoltzTraP2 interpolated the bands from 495 irreducible k-points. The sums over the Fermi surface are at 300 K, without spin–orbit coupling. The plasma frequency is Drude's, unscreened. All electrons are taken to have one mean free path λ, which isn't calculated. Correlations that make electrons heavier are left out."], "structure": {"cell": {"a": 5.139, "c": 10.712}, "sites": [["Ba", "2g", 0, 0.5, 0.2398], ["Ag", "1a", 0, 0, 0], ["Zn", "1b", 0.5, 0.5, 0], ["Zn", "2g", 0, 0.5, 0.6181], ["Bi", "1c", 0.5, 0.5, 0.5], ["Bi", "1d", 0, 0, 0.5], ["Bi", "2g", 0, 0.5, 0.8714]], "relaxed_in": "r²SCAN+rVV10", "starting_structure": "a calculated one from the Alexandria database"}, "values": {"plasma_frequency_eV": 4.56, "rms_fermi_velocity_1e5_m_per_s": 8.64, "resistivity_times_mean_free_path_1e-16_ohm_m2": 24.3, "lowest_plasma_frequency_eV": 1.01, "highest_plasma_frequency_eV": 5.54, "resistivity_times_mean_free_path_along_best_axis_1e-16_ohm_m2": 16.6, "resistivity_times_mean_free_path_along_worst_axis_1e-16_ohm_m2": 346}, "ground_state": {"method": "r²SCAN+rVV10", "program": "dft", "energy_above_hull_meV_per_atom": 54, "magnetic_order": "none"}, "notes_on_the_results": {"notes": ["The plasma frequency is 5.54 eV in the ab plane and 1.01 along c, with a root mean square of 4.56. On their own k-mesh, these sums have 0.30 states per eV and atom at the Fermi level.", "The resistivity times λ is 16.6 × 10⁻¹⁶ Ω m² in the ab plane and 346 along c, with a harmonic mean of 24.3."]}, "run_times": {"this_property": ["r²SCAN+rVV10 single point with band energies, 7 runs (10 atoms, 192 k-points): from 12 s (bands at 40 k-points) to 48 s (bands at 320 k-points) on 16 vCPUs (AMD EPYC), summing to 3.7 min.", "BoltzTraP2, band interpolation and Boltzmann transport, 4 runs (10 atoms): from 6 s (4 bands, 40 irreducible k-points) to 9 s (6 bands, 495 irreducible k-points) on 4 vCPUs, summing to 31 s.", "Together these used 61 vCPU-minutes."]}}